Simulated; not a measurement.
{"series": "Reduction of M(IV) with 3 × chloride, at a net charge of +1, to M(III), with no proton", "what_changes": "the element M", "about": "These values are gathered from the members' own records, and the series may have further members that aren't given here. A pair of members is compared in the methods that have both. The methods disagree on it if two put it in opposite orders, each by more than any stated margin, and it's otherwise too close to tell if one is within that margin. Signs are counted likewise. A percentage is null where the mean size is within the margin. Agreement between methods doesn't show that they're right.", "quantities": [{"quantity": "standard potential against the hydrogen electrode, in V, with 12 outer waters", "methods_and_checks": ["Single points in def2-TZVPD and SMD water, with any CCSD(T) in a local approximation (DLPNO) and near its basis limit, on B3LYP-D4's structures and vibrations of the lowest forms that a learned potential proposed, at 25 °C. Any CCSD(T) has ωB97M-V's outer waters. All methods share their arrangements, which scatter by about 6 kJ/mol a solute, so small differences between members may be chance. Against 76 potentials that were measured, or follow from measured constants, ωB97M-V's values with 12 outer waters were 0.20 V off on average (34% of their mean size), with a mean error of +0.12. The other methods' average misses were: PBE0-D3(BJ) 0.19, r²SCAN-D4 0.31, CCSD(T) 0.08 (on 12). Between like-charged cases that differ only in the ion or the ligand, the 104 changes were off by 35% of their measured mean size, and 96% of the 83 of 0.2 V or more had the right sign. Within one oxidation state, the 46 changes were off by 14% of their measured mean size, and 100% of the 35 of 0.2 V or more had the right sign. The check of ωB97M-V, whose marks were 0.3 V, 50% and 85%, was passed."], "members": [{"member": "Ti", "note": "[TiCl₃(H₂O)₃]⁺ + e⁻ ⇌ [TiCl₃(H₂O)₃].", "ωB97M-V": 0.76, "PBE0-D3(BJ)": 0.57, "r²SCAN-D4": -0.02}, {"member": "Ir", "note": "[IrCl₃(H₂O)₃]⁺ + e⁻ ⇌ [IrCl₃(H₂O)₃].", "ωB97M-V": 1.76, "PBE0-D3(BJ)": 1.53, "r²SCAN-D4": 1.18}], "agreement": {"margin": 0.05, "all methods": {"on_each_member's_sign": {"agree": 1, "disagree": 0, "too_close_to_tell": 1}, "on_each_pair's_order": {"agree": 1, "disagree": 0}}, "PBE0-D3(BJ) against ωB97M-V": {"on_each_member's_sign": {"agree": 2, "disagree": 0}, "on_each_pair's_order": {"agree": 1, "disagree": 0}, "mean_difference": -0.21, "mean_absolute_difference_as_percent_of_the_mean_size": 16.7, "mean_absolute_difference_in_changes_between_members_as_percent_of_their_mean_size": 4.0}, "r²SCAN-D4 against ωB97M-V": {"on_each_member's_sign": {"agree": 1, "disagree": 0, "too_close_to_tell": 1}, "on_each_pair's_order": {"agree": 1, "disagree": 0}, "mean_difference": -0.68, "mean_absolute_difference_as_percent_of_the_mean_size": 54.0, "mean_absolute_difference_in_changes_between_members_as_percent_of_their_mean_size": 20.0}}}, {"quantity": "standard potential against the hydrogen electrode, in V, with no outer waters", "methods_and_checks": ["Single points in def2-TZVPD and SMD water, with any CCSD(T) in a local approximation (DLPNO) and near its basis limit, on B3LYP-D4's structures and vibrations of the lowest forms that a learned potential proposed, at 25 °C. Each species' form was chosen by ωB97M-V, allowing for outer waters, and so needn't be its lowest without them, or in another method. Against 76 potentials that were measured, or follow from measured constants, ωB97M-V's values with no outer waters were 0.47 V off on average (83% of their mean size), with a mean error of +0.43. The other methods' average misses were: PBE0-D3(BJ) 0.36, r²SCAN-D4 0.27, LC-ωPBE-D3(BJ) 0.44, CCSD(T) 0.29 (on 12). Between like-charged cases that differ only in the ion or the ligand, the 104 changes were off by 29% of their measured mean size, and 99% of the 83 of 0.2 V or more had the right sign. Within one oxidation state, the 46 changes were off by 18% of their measured mean size, and 100% of the 35 of 0.2 V or more had the right sign. The check of ωB97M-V, whose marks were 0.3 V, 50% and 85%, was missed."], "members": [{"member": "Ti", "note": "[TiCl₃(H₂O)₃]⁺ + e⁻ ⇌ [TiCl₃(H₂O)₃].", "ωB97M-V": 1.21, "PBE0-D3(BJ)": 0.8, "r²SCAN-D4": 0.31, "LC-ωPBE-D3(BJ)": 1.2}, {"member": "Ir", "note": "[IrCl₃(H₂O)₃]⁺ + e⁻ ⇌ [IrCl₃(H₂O)₃].", "ωB97M-V": 2.16, "PBE0-D3(BJ)": 1.72, "r²SCAN-D4": 1.44, "LC-ωPBE-D3(BJ)": 1.91}], "agreement": {"margin": 0.05, "all methods": {"on_each_member's_sign": {"agree": 2, "disagree": 0}, "on_each_pair's_order": {"agree": 1, "disagree": 0}}, "PBE0-D3(BJ) against ωB97M-V": {"on_each_member's_sign": {"agree": 2, "disagree": 0}, "on_each_pair's_order": {"agree": 1, "disagree": 0}, "mean_difference": -0.425, "mean_absolute_difference_as_percent_of_the_mean_size": 25.2, "mean_absolute_difference_in_changes_between_members_as_percent_of_their_mean_size": 3.2}, "r²SCAN-D4 against ωB97M-V": {"on_each_member's_sign": {"agree": 2, "disagree": 0}, "on_each_pair's_order": {"agree": 1, "disagree": 0}, "mean_difference": -0.81, "mean_absolute_difference_as_percent_of_the_mean_size": 48.1, "mean_absolute_difference_in_changes_between_members_as_percent_of_their_mean_size": 18.9}, "LC-ωPBE-D3(BJ) against ωB97M-V": {"on_each_member's_sign": {"agree": 2, "disagree": 0}, "on_each_pair's_order": {"agree": 1, "disagree": 0}, "mean_difference": -0.13, "mean_absolute_difference_as_percent_of_the_mean_size": 7.7, "mean_absolute_difference_in_changes_between_members_as_percent_of_their_mean_size": 25.3}}}]}